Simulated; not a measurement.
{"material": "amorphous La₃₉Hf₂₅Si₂₄Zr₁₂ oxide", "family": "amorphous high-κ oxides", "design": {"base": "La", "second": "Zr", "second_percent": 12, "third": "Si", "third_percent": 24, "fourth": "Hf", "fourth_percent": 25, "nitrogen": 0}, "nominal_atomic_percent": {"Hf": 8.91, "La": 13.9, "O": 64.35, "Si": 8.56, "Zr": 4.28}, "method": "One cell of this glass, which learned potentials quenched from the melt and DFT then relaxed. One cell's values scatter about the glass's. Springs kept the hot anions from pairing. So fast a quench leaves more disorder than a real glass has, and the composition may really crystallise or unmix. VASP then calculated the cells in r²SCAN+rVV10 at one k-point, without spin. A cell counts as relaxed if no force is over 0.15 eV/Å. A learned potential proposes how the ions follow a strain or a field, and directions in which it slides are pinned. That can leave one cell's modulus a fifth too high. The moduli are Voigt's averages, an upper bound. Neighbours are counted within 1.32 times the cation's usual distance to its three nearest anions, and their means are over the cations. The mean bond length averages each kind of bond's median. The formation energy is from the elements' crystals and molecules, whose runs had their own cutoff and k-meshes, with no correction. The electrons' responses are plain r²SCAN's. The spectrum is of independent electrons on a finer mesh, with the empty bands raised by HSE06's shift. Tauc's line is fitted where α is 30,000 to 200,000 per cm, and no gap is given where it ends well below the cells' lowest transitions. The index is at 633 nm, from ε∞ in a finite field, with that spectrum's dispersion.", "check_against_measurements": {"summary": "Against measurements on dense films and bulk glasses of oxides and oxynitrides, this method's mean error, and its root-mean-square error in a change, were: density 1% low and 5% (45 cases); Young's modulus 18% low and 21% (29 cases); index 1% high and 3% (34 cases); dielectric constant κ 3% low and 37% (76 cases); Tauc gap 13% low and 23% (31 cases, and 1 with no value). Over amorphous materials of all sorts, they were 1% high and 2% for 50 bond lengths, and 1% high and 13% for 53 coordination numbers. No formation energy or thermal conductivity was compared.", "properties": {"density": {"bar": "met", "least_change_taken_as_resolved": "12%"}, "Young's modulus": {"bar": "missed, with an error in a change of 21% (23% among films), against a bar of 11% and 64% for predicting no change", "least_change_taken_as_resolved": "26%"}, "refractive index": {"bar": "missed, with an error in a change of 4.1% among films, against a bar of 3.5% and 19% for predicting no change", "least_change_taken_as_resolved": "7%"}, "dielectric constant κ": {"bar": "missed, with an error in a change of 37% (45% among films), against a bar of 15% and 90% for predicting no change", "least_change_taken_as_resolved": "57%"}, "Tauc gap": {"bar": "missed, with an error in a change of 23%, against a bar of 9% and 39% for predicting no change", "least_change_taken_as_resolved": "26%"}, "mean bond length": {"bar": "missed, with an error in a change of 2.7% among films, against a bar of 2% and 22% for predicting no change", "least_change_taken_as_resolved": "4%"}, "mean coordination number": {"bar": "missed, with an error in a change of 13% (15% among films), against a bar of 10% and 69% for predicting no change", "least_change_taken_as_resolved": "17%"}}}, "known_limit": "In the comparison with measurements, five of nine films with much La or Zr had a calculated κ of 1.6 to 1.8 times the measured one, though two of LaLuO₃ had a third too little. So a rise in κ that comes from adding either may not be real.", "atoms_in_the_cell": {"Hf": 9, "La": 14, "O": 65, "Si": 9, "Zr": 4}, "density_g_per_cm3": 6.059, "youngs_modulus_gpa": 95.912, "mean_coordination": 5.944, "mean_bond_length_angstrom": 2.204, "formation_energy_ev_per_atom": -3.567, "static_dielectric_constant": 16.918, "refractive_index": 1.952, "tauc_gap_ev": 5.546, "bulk_modulus_gpa": 92.928, "shear_modulus_gpa": 36.112, "electronic_dielectric_constant": 3.711, "hse06_gap_between_levels_at_gamma_ev": 5.107, "failures": [], "structure_from_the_learned_potential": {"cubic_cell_side_angstrom": 11.271, "positions_angstrom": {"Hf": [[0.789, 10.099, 4.496], [4.866, 7.692, 1.468], [3.893, 9.937, 5.048], [5.431, 4.95, 6.604], [8.12, 3.63, 5.577], [8.994, 4.175, 8.344], [7.098, 5.584, 2.93], [6.935, 4.683, 11.055], [6.839, 9.025, 3.92]], "La": [[9.948, 0.551, 7.372], [10.214, 4.531, 1.827], [1.71, 4.023, 7.44], [2.114, 5.238, 0.869], [0.578, 2.148, 10.554], [7.344, 2.019, 2.554], [1.548, 8.145, 7.447], [8.724, 8.201, 9.48], [4.432, 2.356, 9.732], [3.467, 10.197, 9.864], [1.553, 2.094, 3.46], [10.108, 10.424, 1.745], [2.758, 6.16, 4.464], [10.382, 6.237, 4.88]], "O": [[7.931, 4.206, 1.458], [3.025, 7.363, 2.477], [0.687, 11.045, 0.307], [3.74, 7.928, 8.903], [6.788, 2.152, 5.03], [5.959, 7.258, 3.233], [4.88, 9.602, 3.09], [0.764, 9.013, 2.712], [4.31, 4.008, 5.036], [11.038, 8.414, 5.617], [7.672, 9.396, 2.058], [3.906, 6.649, 0.069], [8.937, 6.247, 2.998], [9.46, 2.779, 9.819], [0.089, 0.366, 3.342], [9.189, 2.607, 6.956], [9.246, 5.14, 6.535], [11.217, 5.279, 11.024], [10.753, 7.163, 8.94], [2.282, 8.675, 5.03], [9.983, 10.574, 5.219], [4.708, 0.477, 5.327], [1.258, 10.963, 6.377], [1.835, 6.023, 9.169], [9.113, 1.251, 1.186], [11.008, 4.592, 8.596], [5.801, 3.89, 2.793], [6.826, 2.55, 10.886], [10.379, 0.2, 9.696], [7.981, 0.41, 8.767], [6.384, 6.258, 1.002], [3.581, 0.728, 0.202], [9.016, 3.469, 3.823], [6.846, 5.172, 4.995], [6.992, 3.959, 7.465], [3.037, 9.454, 1.107], [5.074, 4.515, 10.432], [4.359, 6.655, 6.151], [7.049, 11.084, 4.125], [5.407, 0.177, 9.123], [5.729, 6.35, 8.271], [6.056, 0.196, 1.436], [8.452, 8.377, 5.025], [9.359, 9.282, 7.473], [5.651, 9.134, 0.282], [8.214, 5.49, 9.752], [1.164, 9.757, 9.236], [5.658, 8.987, 5.535], [0.742, 3.005, 1.476], [3.134, 4.28, 2.826], [1.224, 7.426, 0.648], [3.985, 4.325, 7.936], [2.381, 3.473, 10.166], [6.655, 9.266, 8.382], [3.681, 9.554, 7.076], [2.037, 2.156, 5.889], [0.573, 5.362, 3.337], [4.112, 1.918, 3.0], [10.288, 9.151, 10.887], [0.619, 1.79, 7.959], [7.901, 10.452, 11.017], [2.977, 0.929, 8.243], [1.269, 5.999, 6.223], [6.862, 0.043, 6.711], [2.617, 11.009, 3.676]], "Si": [[6.297, 0.632, 5.33], [6.807, 10.126, 0.866], [6.652, 10.913, 8.274], [4.394, 3.482, 3.473], [0.048, 10.262, 10.295], [1.908, 8.378, 1.702], [1.838, 1.057, 7.101], [9.58, 9.152, 5.885], [0.216, 5.861, 9.538]], "Zr": [[5.156, 8.156, 7.379], [8.356, 1.283, 10.56], [3.995, 11.238, 2.008], [4.009, 5.942, 9.402]]}}, "structure_relaxed_by_dft": {"cubic_cell_side_angstrom": 11.26, "positions_angstrom": {"Hf": [[0.789, 10.088, 4.493], [4.854, 7.689, 1.475], [3.881, 9.933, 5.05], [5.434, 4.95, 6.597], [8.109, 3.622, 5.573], [8.987, 4.17, 8.338], [7.097, 5.582, 2.93], [6.931, 4.688, 11.048], [6.827, 9.018, 3.916]], "La": [[9.933, 0.548, 7.356], [10.201, 4.517, 1.83], [1.724, 4.011, 7.433], [2.124, 5.212, 0.858], [0.577, 2.15, 10.532], [7.318, 2.016, 2.553], [1.545, 8.126, 7.441], [8.724, 8.183, 9.48], [4.44, 2.354, 9.739], [3.467, 10.181, 9.828], [1.548, 2.105, 3.457], [10.098, 10.424, 1.751], [2.755, 6.144, 4.457], [10.369, 6.234, 4.887]], "O": [[7.923, 4.208, 1.464], [3.014, 7.354, 2.475], [0.704, 11.052, 0.297], [3.737, 7.921, 8.894], [6.762, 2.163, 5.023], [5.953, 7.257, 3.235], [4.869, 9.592, 3.09], [0.751, 9.002, 2.704], [4.307, 3.997, 5.047], [11.024, 8.411, 5.615], [7.671, 9.385, 2.055], [3.909, 6.647, 0.066], [8.937, 6.249, 2.994], [9.459, 2.775, 9.803], [0.095, 0.371, 3.341], [9.17, 2.6, 6.947], [9.24, 5.127, 6.525], [11.212, 5.25, 11.01], [10.75, 7.159, 8.929], [2.278, 8.656, 5.026], [9.959, 10.569, 5.193], [4.692, 0.48, 5.342], [1.26, 10.939, 6.378], [1.84, 6.019, 9.156], [9.096, 1.25, 1.195], [11.004, 4.585, 8.575], [5.8, 3.897, 2.8], [6.825, 2.556, 10.885], [10.358, 0.195, 9.687], [7.983, 0.42, 8.751], [6.381, 6.256, 1.002], [3.595, 0.734, 0.19], [8.997, 3.468, 3.817], [6.841, 5.177, 4.999], [6.989, 3.962, 7.469], [3.025, 9.443, 1.109], [5.072, 4.518, 10.433], [4.351, 6.651, 6.143], [7.021, 11.079, 4.107], [5.411, 0.185, 9.102], [5.734, 6.349, 8.258], [6.059, 0.196, 1.435], [8.435, 8.361, 5.019], [9.343, 9.285, 7.464], [5.634, 9.126, 0.287], [8.212, 5.498, 9.745], [1.157, 9.749, 9.219], [5.65, 8.983, 5.534], [0.752, 2.999, 1.464], [3.14, 4.274, 2.826], [1.219, 7.401, 0.635], [3.989, 4.32, 7.93], [2.384, 3.493, 10.154], [6.657, 9.256, 8.374], [3.676, 9.551, 7.084], [2.02, 2.15, 5.878], [0.577, 5.307, 3.361], [4.128, 1.906, 3.004], [10.288, 9.142, 10.898], [0.608, 1.792, 7.948], [7.89, 10.437, 10.987], [2.965, 0.943, 8.251], [1.261, 5.979, 6.215], [6.871, 0.041, 6.693], [2.607, 10.995, 3.679]], "Si": [[6.283, 0.637, 5.322], [6.804, 10.112, 0.858], [6.659, 10.902, 8.258], [4.396, 3.47, 3.482], [0.048, 10.254, 10.289], [1.894, 8.363, 1.692], [1.832, 1.05, 7.098], [9.563, 9.148, 5.873], [0.221, 5.849, 9.527]], "Zr": [[5.159, 8.15, 7.368], [8.35, 1.278, 10.548], [3.992, 11.227, 1.999], [4.006, 5.94, 9.396]]}}, "run_times": ["melt and quench on the learned potential PET-MAD-S 1.6 (with VASP's single points, to correct its pressure), 6 runs (101 atoms): 7,155 to 10,515 s each on 4 vCPUs (AMD EPYC).", "r²SCAN+rVV10 relaxation in VASP, 6 runs (101 atoms): 324 to 1,004 s each on 16 vCPUs (AMD EPYC, Intel Xeon).", "r²SCAN response to a field in VASP, 4 runs (101 atoms): 1,954 to 3,930 s each on 16 vCPUs (AMD EPYC, Intel Xeon).", "r²SCAN+rVV10 force constants in VASP, 4 runs (101 atoms): 825 to 1,465 s each on 16 vCPUs (AMD EPYC, Intel Xeon).", "r²SCAN+rVV10 elastic constants in VASP, 6 runs (101 atoms): 1,250 to 3,007 s each on 16 vCPUs (AMD EPYC, Intel Xeon).", "HSE06 levels in VASP, 4 runs (101 atoms): 216 to 500 s each on 16 vCPUs (AMD EPYC).", "r²SCAN optical spectrum in VASP, 4 runs (101 atoms): 936 to 1,452 s each on 16 vCPUs (AMD EPYC)."]}